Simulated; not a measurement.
{"formula": "SrCaCoN2", "space_group": "C2/m", "property": "band gap", "method": {"name": "HSE06, without phonons or spin–orbit coupling", "program": "dft", "known_error": "In our tests on 44 magnetic insulators of 3d metals, HSE06 missed the measured gap, mostly an edge of absorption, by 0.7 eV on average, and was usually too wide."}, "notes": ["Whether the gap is direct is judged in the zone of the magnetic cell, which is twice as large as the crystal's primitive cell and folds its bands.", "HSE06 can open a false gap in a magnetic chalcogenide, pnictide or intermetallic compound of V, Cr, Fe, Co or Ni that is really a metal, or make a real gap far too wide: in one of our tests three times the measured one.", "The remaining notes are on the crystal's structure and ground state.", "r²SCAN can choose the wrong magnetic order, or give one to a crystal that really has none."], "structure": {"cell": {"a": 11.539, "b": 4.99, "c": 7.439, "beta": 127}, "sites": [["Sr", "4i", 0.0669, 0, 0.2934], ["Ca", "4i", 0.3186, 0, 0.9399], ["Co", "4i", 0.3713, 0, 0.3739], ["N", "4i", 0.1915, 0, 0.1033], ["N", "4i", 0.4777, 0, 0.6769]], "relaxed_in": "r²SCAN", "starting_structure": "a calculated one, made by putting other elements into a structure from the Materials Project or the Crystallography Open Database and relaxing it with the learned potential PET-OMat"}, "values": {"band_gap_eV": 1.85, "gap_type": "indirect", "least_direct_gap_eV": 1.98}, "ground_state": {"method": "r²SCAN", "program": "dft", "energy_above_hull_meV_per_atom": 42, "band_gap_eV": 0.57, "magnetic_order": "antiferromagnetic"}, "run_times": {"this_property": ["HSE06 single point with band energies (20 atoms, 30 k-points, bands at 8 k-points, spin-polarised): 89 s on 16 vCPUs (AMD EPYC)."]}}